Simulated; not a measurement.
{"formula": "ZrCo3B", "space_group": "Pm-3m", "property": "magnetic ordering temperature, exchange couplings and magnons", "method": {"name": "r²SCAN linear response, with a classical Monte Carlo", "program": "The DFT code and UppASD 6.0.2"}, "notes": ["The spins are turned slightly, with all the electrons free to relax, and the energy is mapped on E = −Σ J e·e over pairs of unit vectors, so a positive J favours parallel spins.", "The model leaves out anisotropy, which can hold a collinear order against a small gain.", "The Curie–Weiss temperature is much rougher than an ordering temperature, and can have the wrong sign where couplings compete.", "A coupling's neighbours are the number of such pairs that an atom of its first site has, on average.", "The remaining notes are on the crystal's structure and ground state.", "r²SCAN puts the magnetic metals Cr, Fe and Co too low in energy beside many of their compounds, so one that has been made can seem unstable, most of all where that element is among its competing phases.", "r²SCAN can give a metal moments that are too large, or that the real one lacks, and can choose the wrong order."], "caution": "Some of these results are doubtful; see the notes after them.", "values": {"neel_temperature_K": null, "mean_field_temperature_K": null, "curie_weiss_temperature_K": -392, "model_keeps_the_order": false, "magnon_bandwidth_meV": null, "mean_spins_with_what_they_induce_μB": {"Co": 0.54}, "chief_couplings": [{"pair": "Co–Co", "distance_Å": 2.73, "neighbours": 4, "spins": "parallel", "J_meV": -3.7}, {"pair": "Co–Co", "distance_Å": 2.73, "neighbours": 4, "spins": "opposed", "J_meV": 3.6}, {"pair": "Co–Co", "distance_Å": 3.86, "neighbours": 2, "spins": "opposed", "J_meV": -16.4}, {"pair": "Co–Co", "distance_Å": 3.86, "neighbours": 4, "spins": "opposed", "J_meV": -4.9}, {"pair": "Co–Co", "distance_Å": 4.73, "neighbours": 4, "spins": "parallel", "J_meV": -8.8}, {"pair": "Co–Co", "distance_Å": 4.73, "neighbours": 12, "spins": "67% opposed", "J_meV": -4.6}, {"pair": "Co–Co", "distance_Å": 5.46, "neighbours": 4, "spins": "parallel", "J_meV": 7.8}, {"pair": "Co–Co", "distance_Å": 5.46, "neighbours": 4, "spins": "parallel", "J_meV": 4.3}, {"pair": "Co–Co", "distance_Å": 5.46, "neighbours": 4, "spins": "parallel", "J_meV": -2.1}, {"pair": "Co–Co", "distance_Å": 6.11, "neighbours": 16, "spins": "half opposed", "J_meV": 0.5}, {"pair": "Co–Co", "distance_Å": 6.69, "neighbours": 2, "spins": "opposed", "J_meV": -2.9}, {"pair": "Co–Co", "distance_Å": 6.69, "neighbours": 4, "spins": "opposed", "J_meV": -0.9}, {"pair": "Co–Co", "distance_Å": 6.69, "neighbours": 2, "spins": "opposed", "J_meV": -0.1}, {"pair": "Co–Co", "distance_Å": 8.2, "neighbours": 4, "spins": "opposed", "J_meV": 2.9}, {"pair": "Co–Co", "distance_Å": 8.2, "neighbours": 4, "spins": "parallel", "J_meV": 1.6}, {"pair": "Co–Co", "distance_Å": 8.2, "neighbours": 16, "spins": "half opposed", "J_meV": -0.1}]}, "structure": {"cell": {"a": 3.863}, "sites": [["Zr", "1a", 0, 0, 0], ["Co", "3c", 0, 0.5, 0.5], ["B", "1b", 0.5, 0.5, 0.5]], "relaxed_in": "r²SCAN", "starting_structure": "a calculated one from the Alexandria database"}, "ground_state": {"method": "r²SCAN", "program": "dft", "energy_above_hull_meV_per_atom": 140, "magnetic_order": "antiferromagnetic"}, "notes_on_the_results": {"notes": ["In this calculation it is a metal.", "All of one atom's couplings add up to: Co +40.5 meV. In such a sum each counts as positive where it favours this order. The model fades them out between 12 and 24 Å, and each sum is of the faded ones, though the chief couplings are given whole. Couplings that aren't listed change these sums markedly. Pairs that the crystal's symmetry relates have different couplings in this order, which no Heisenberg model on a rigid lattice would give. One cause may be that the order strains the cell, so that the pairs' lengths differ from those listed by up to 0.10 Å. The couplings are therefore averaged, and then add up to: Co +98.1 meV. In the model, parallel spins lie 100 meV per spin above this order, with the structure held.", "In the model this order is stable against every small turn, so no spiral, canting or other order lies lower. That is for the averaged couplings. With those that were calculated, a small turn lowers this order's energy markedly, so a canted state or another order may lie lower.", "In a classical Monte Carlo (UppASD) it orders at 275 K, against 379 K in mean field. Moments this small change their size as they turn, which the model leaves out, so the temperatures may be wrong by a factor of two or more. Couplings that oppose this order cancel 50% of those that favour it. The Monte Carlo's figure is sensitive to errors in that share.", "Magnons, by UppASD's linear spin-wave theory without anisotropy: their band is 573 meV wide, and the lowest branch's long waves travel at up to 50 km/s. Another branch, with little or no gap, reaches 170 km/s, by the same theory in our own scripts. The second is taken as the magnons' speed. But the long waves depend too much on distant couplings for that to be given as a value. The higher magnons would be broadened by the electrons' spin flips. The model holds these small moments at a fixed size, so its magnons may be far off.", "Since the couplings that were calculated leave this order far from stable, neither its ordering temperatures nor its magnons count as values.", "The response is on a k-mesh of 729 points, with a smearing of 0.1 eV.", "A metal's distant couplings converge slowly. In our test on 142 metals of up to 16 atoms, by the force theorem, a k-mesh 1.5 times as fine, with the couplings faded out by 36 Å, changed the mean-field temperature by a median 1%. It changed those stiffnesses and magnon speeds that we would give as values by a median 3%, and one in ten by over 14%, and it reversed the order's stability against small turns in 9 of the metals.", "The remaining notes are on the crystal's structure and ground state.", "In its magnetic order, a distortion strains the crystal by up to 2.4%, which is averaged out in the structure that is given."]}, "run_times": {"this_property": ["r²SCAN single point (10 atoms, 5×5×5 k-mesh, spin-polarised, light settings): 10 s on 4 vCPUs (Intel Xeon).", "r²SCAN single point with exchange couplings (10 atoms, 9×9×9 k-mesh, spin-polarised): 11 min on 8 vCPUs (Intel Xeon).", "UppASD, classical Heisenberg Monte Carlo temperature scan with the model's ground state and spin waves (6 spins and 9,120 couplings per cell, supercells of some thousands of spins): 19 min on 4 vCPUs (Intel Xeon).", "Together these used 2.8 vCPU-hours."]}}